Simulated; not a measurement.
{"formula": "NaMg2AlTe4", "space_group": "Pmn2_1", "property": "relaxed structure and formation energy", "method": {"name": "r²SCAN+rVV10", "program": "dft"}, "notes": ["A learned potential took the relaxation's first steps, and DFT finished it. No distortion of lower symmetry was looked for, except any that an order of spins or orbitals brings, so the crystal may be unstable against one.", "The values with spin–orbit coupling rest on a further run, with no atom moved. All the others leave it out.", "The hull is built from a list of measured and predicted phases of these elements, in the same method. Most of those were relaxed by a learned potential and then loosely by DFT, which in a few left the potential's cell as it was.", "A label such as Te1 counts that element's sites, in the structure's order.", "The formation energy is relative to bcc Na, hcp Mg, fcc Al and trigonal Te.", "Our list of phases has no other structure of this formula, so none was compared.", "The gap in r²SCAN+rVV10 is typically 20 to 30% too narrow, by our tests.", "With spin–orbit coupling a gap in r²SCAN+rVV10 is usually too narrow, so it needn't be nearer the real one than the gap without."], "values": {"formation_energy_eV_per_atom": -0.902, "energy_above_hull_meV_per_atom": 18, "cohesive_energy_eV_per_atom": 3.22, "band_gap_eV": 2.97, "gap_is_direct": true, "least_direct_gap_eV": 2.97, "density_g_per_cm3": 3.74, "volume_Å3_per_atom": 33.76, "magnetic_order": "none", "formation_energy_with_spin_orbit_eV_per_atom": -0.893, "band_gap_with_spin_orbit_eV": 2.74, "least_direct_gap_with_spin_orbit_eV": 2.74, "dimensions_of_bonding": 3, "is_polar": true, "nearest_neighbours_Å": {"Al–Te": 2.61, "Mg–Te": 2.79, "Na–Te": 3.02}, "neighbours": {"Na": "4 Te (2 at 3.02, 1 at 3.03 and 1 at 3.06 Å) [NaTe₄ tetrahedron, angles 107 to 118°]", "Mg": "4 Te (2 at 2.79, 1 at 2.80 and 1 at 2.81 Å) [MgTe₄ tetrahedron, angles 104 to 117°]", "Al": "4 Te (2 at 2.61, 1 at 2.62 and 1 at 2.63 Å) [AlTe₄ tetrahedron]", "Te1": "1 Al at 2.63 Å, 2 Mg at 2.81 Å and 1 Na at 3.06 Å", "Te2": "1 Al at 2.62 Å, 2 Mg at 2.79 Å and 1 Na at 3.03 Å", "Te3": "1 Al at 2.61 Å, 2 Mg at 2.79 and 2.80 Å and 1 Na at 3.02 Å"}, "lowest_mixture_of_other_formulas": [{"formula": "MgTe", "space_group": "P6_3mc", "share_of_atoms": 0.5, "formation_energy_eV_per_atom": -1.029, "structure_is_from": "the Materials Project"}, {"formula": "NaAlTe2", "space_group": "I4/mcm", "share_of_atoms": 0.5, "formation_energy_eV_per_atom": -0.811, "structure_is_from": "the Materials Project"}], "energy_above_that_mixture_meV_per_atom": 18}, "structure": {"cell": {"a": 9.475, "b": 7.705, "c": 7.4}, "sites": [["Na", "2a", 0, 0.1589, 0], ["Mg", "4b", 0.2459, 0.33, 0.4913], ["Al", "2a", 0, 0.8199, 0.4901], ["Te", "2a", 0, 0.1479, 0.5872], ["Te", "2a", 0, 0.7891, 0.1376], ["Te", "4b", 0.2268, 0.6709, 0.6151]], "relaxed_in": "r²SCAN+rVV10", "before_relaxation": {"source": "a calculated one from the Alexandria database", "space_group": "Pmn2_1", "cell": {"a": 9.567, "b": 7.802, "c": 7.501}, "sites": [["Na", "2a", 0, 0.1561, 0], ["Mg", "4b", 0.246, 0.3292, 0.4923], ["Al", "2a", 0, 0.8171, 0.493], ["Te", "2a", 0, 0.1456, 0.5875], ["Te", "2a", 0, 0.7875, 0.1413], ["Te", "4b", 0.2275, 0.6694, 0.6169]]}}, "notes_on_the_results": {"notes": ["Through its 4 Te, Na shares corners with 8 Mg and 4 Al. Through its 4 Te, Mg shares corners with 4 Na, 4 Mg (Mg–Te–Mg 109 to 119°) and 4 Al. Through its 4 Te, Al shares corners with 4 Na and 8 Mg.", "No moments survive from a start with parallel spins.", "The band gap is direct, at Γ."], "on_the_method": {"known_error": "On compounds with a large volume per atom in our tests, it missed measured formation enthalpies by 0.06 eV per atom and volumes by 1.7% on average. Its competing phases and elements may have used any of our builds. Put on one zero, their energies agreed within 0.13 meV per atom in nine of ten, but about one magnetic run in fifty ended in another state."}}, "run_times": {"relaxation_and_ground_state": ["The learned potential PET-MAD, first guess at the structure, which DFT may not use (16 atoms): 16 s on 4 vCPUs (Intel Xeon).", "r²SCAN+rVV10 single point, 2 runs (16 atoms, 3×3×3 k-mesh): 30 s and 52 s (spin-polarised) on 4 vCPUs (Intel Xeon).", "r²SCAN+rVV10 single point (16 atoms, 72 k-points): 9 s on 16 vCPUs (AMD EPYC).", "r²SCAN+rVV10 relaxation (16 atoms, 3×3×3 k-mesh, 5 steps): 11 s on 16 vCPUs (Intel Xeon).", "r²SCAN+rVV10 single point with band energies (16 atoms, 3×3×3 k-mesh, bands at 42 k-points): 18 s on 16 vCPUs (Intel Xeon).", "r²SCAN+rVV10 single point with band energies (16 atoms, 3×3×3 k-mesh, bands at 4 k-points): 36 s on 4 vCPUs (Intel Xeon).", "r²SCAN+rVV10+SOC single point with band energies, 2 runs (16 atoms, 3×3×3 k-mesh): 31 s (bands at 12 k-points) and 42 s (with a search for the band edges over many further k-points) on 16 vCPUs (Intel Xeon).", "Together these used 39 vCPU-minutes."]}}